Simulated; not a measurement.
{"formula": "LiLa5Si4ON10", "space_group": "P1", "property": "band gap", "method": {"name": "HSE06, without phonons or spin–orbit coupling, but for the values that name the coupling", "program": "dft", "known_error": "In our tests on 150 semiconductors to which it gave 1 to 4 eV, HSE06 missed the measured gap by 0.3 eV on average, and was up to about 1 eV too narrow in ionic ones."}, "notes": ["HSE06's band edges were sought on its k-mesh, at points where the ground state's bands lie at or near their edges, and where its own levels pointed to a narrower gap. So a place that symmetry doesn't fix is usually taken from those bands, and is only rough.", "Coordinates of k are in the reciprocal axes of the conventional cell."], "values": {"band_gap_eV": 3.42, "gap_type": "indirect", "valence_top_at": "near k = (0.37, −0.26, 0.36)", "conduction_bottom_at": "near k = (−0.38, 0.21, 0.34)", "least_direct_gap_eV": 3.48, "least_direct_gap_at": "near k = (−0.38, 0.27, 0.4)", "band_gap_with_spin_orbit_eV": 3.42}, "structure": {"cell": {"a": 5.748, "b": 6.537, "c": 8.35, "alpha": 103.19, "beta": 107.42, "gamma": 94.63}, "sites": [["Li", "1a", -0.0368, 0.0009, -0.0231], ["La", "1a", 0.0023, 0.4881, 0.9977], ["La", "1a", 0.2199, 0.275, 0.3794], ["La", "1a", 0.4185, 0.1406, 0.8415], ["La", "1a", 0.5939, 0.8395, 0.1728], ["La", "1a", 0.7877, 0.7246, 0.6337], ["Si", "1a", 0.1281, 0.7864, 0.4167], ["Si", "1a", 0.3345, 0.6398, 0.7683], ["Si", "1a", 0.6804, 0.3527, 0.2504], ["Si", "1a", 0.8848, 0.2034, 0.6024], ["O", "1a", 0.2486, 0.8662, 0.281], ["N", "1a", -0.0033, 0.9939, 0.4965], ["N", "1a", 0.1473, 0.3966, 0.7079], ["N", "1a", 0.2082, 0.8168, 0.8945], ["N", "1a", 0.3344, 0.7055, 0.5751], ["N", "1a", 0.382, 0.3751, 0.1424], ["N", "1a", 0.6408, 0.6447, 0.8799], ["N", "1a", 0.6777, 0.2955, 0.4461], ["N", "1a", 0.791, 0.1266, 0.7582], ["N", "1a", 0.7939, 0.1624, 0.1266], ["N", "1a", 0.8871, 0.5848, 0.2961]], "relaxed_in": "r²SCAN", "starting_structure": "a calculated one from the Materials Project"}, "ground_state": {"method": "r²SCAN", "program": "dft", "energy_above_hull_meV_per_atom": 0, "band_gap_eV": 2.73, "magnetic_order": "none"}, "notes_on_the_results": {"notes": ["At their nearest, the two edges' k-points lie 0.27 Å⁻¹ apart.", "Spin–orbit coupling doesn't change the gap in r²SCAN on this structure, and so is taken not to change HSE06's."]}, "run_times": {"this_property": ["HSE06 single point with band energies (21 atoms, 45 k-points, bands at 11 k-points): 52 s on 16 vCPUs (AMD EPYC).", "r²SCAN+SOC single point with band energies (21 atoms, 45 k-points, with a search for the band edges over many further k-points): 3.4 min on 16 vCPUs (Intel Xeon).", "Together these used 68 vCPU-minutes.", "Of these, the runs added for a study of the band edges with spin–orbit coupling (methods run: r²SCAN+SOC) used 54 vCPU-minutes.", "A calculation may also rest on runs that weren't added for it."]}}